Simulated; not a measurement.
{"material": "amorphous SiO₂/largely crystalline HfO₂ with an oxide layer of 50% Bi and 50% Zr", "family": "dipole layers between amorphous silica and largely crystalline hafnia", "design": {"dopant": "Bi", "codopant": "Zr", "share": 50}, "added_cations_1e14_per_cm2": {"Bi": 3.63, "Zr": 3.63}, "method": "Learned potentials made this structure. NEP89 quenched the two films, and PET-MAD relaxed them, and then, with every mass set to 25 u, melted the middle of the stack at 5000 K, held it at 3200 K for 4.5 ps, cooled it to 1400 K in 9 ps and then to 100 K, and relaxed it. r²SCAN at 500 eV (PAW, Γ point, dipole correction) then relaxed it for up to 12 steps, towards 0.12 eV/Å. Atoms tagged 0 stayed where the potentials put them, and those tagged 2 moved as one body. The undoped stacks' and crystalline oxides' values were calculated beforehand in the DFT code, with the same PAW files. A threshold shift is the vacuum step of a blank, which is the same stack with a layer of HfO₂, less this stack's.", "check_against_measurements": "This method missed its check: for six elements, differences between mean shifts were 0.32 V off, where 0.25 was allowed and predicting no change gives 0.44. That supports a large change's direction, and not its size. The other quantities are unchecked. No measured shift was compared for Bi. No measured shift was compared for Zr.", "limits": "There is no silicon channel, gate metal or fixed charge, and the layer was put at the interface by hand. The potentials have no explicit long-range electrostatics. PET-MAD's energies favour large dipoles more than r²SCAN's do, so it probably exaggerates differences between layers. The slab's free faces can set its gap. The melt's height is fixed by an assumed volume for each oxide, which the added thickness mostly repeats.", "note": "This is one small glass. Its step scatters from glass to glass by 0.6 to 1.2 V, depending on the layer, so only the mean of many is a prediction. A state's shares are as the DFT code divides it among the atoms, and another division would give other shares.", "zero_of_the_shifts": "The blank only adds HfO₂ to HfO₂, which should shift nothing, yet its vacuum step lies 0.26 ± 0.05 V from that of the stack with no layer, for an unknown cause. So the zero of these shifts is unsure by about that much, and those from the blank were mostly more negative than the measured ones.", "threshold_shift_of_all_cells_V": {"mean": -0.333, "standard_error": 0.068, "cells": 127, "mean_from_the_stack_with_no_layer": -0.069}, "r2SCAN": {"vacuum_step_hafnia_less_silica_eV": -0.987, "slab_gap_eV": 4.134, "highest_filled_state_shares": {"O": 0.85, "Si": 0.01, "Hf": 0.01, "Zr": 0.02, "Bi": 0.11}, "lowest_empty_state_shares": {"O": 0.43, "Si": 0.01, "Hf": 0.04, "Zr": 0.07, "Bi": 0.44}, "threshold_shift_V": -0.364, "largest_force_left_eV_per_angstrom": 0.082, "dopants": {"Bi": {"effective_coordination_number": 3.59, "oxygen_bond_angstrom": 2.195, "share_of_its_oxygens_on_Si": 0.33, "share_of_its_oxygens_on_Hf": 0.33}, "Zr": {"effective_coordination_number": 5.38, "oxygen_bond_angstrom": 2.091, "share_of_its_oxygens_on_Si": 0.17, "share_of_its_oxygens_on_Hf": 0.67}}, "Si_O_Si_bridges": 44, "oxygens_on_one_Si": 8, "O_O_bonds": 0}, "structure_from_the_learned_potentials": {"cell_angstrom": [10.5, 10.5, 29.0], "elements": "O O O O Si O O Si O Si O Si O O O O O Si Si O O Si Si Si O Si O O O Si O O O Si Si O O O Si O Si O O Si O Si O O Si O O O O O Si O O O O O O Si O Si Si O O O Si O O Si O O Hf O O O O O Hf O Hf Hf O O O Hf Hf O Hf Hf O O Hf Hf O O O O O O O O O Hf O O Hf Hf O O O O O O O Hf O O O Hf Hf Hf O Hf Hf O O O Hf O O O Hf O O O Hf O Hf O Hf O O O Zr O Bi O O O Bi Bi Zr O O O Bi Zr O Zr O O O O", "tags": "1110101011001110101010100111111101010000011100000000000110011100111100011122121222121121222221111111221212212122121121211121112222122112211121221111111111111111111111", "positions_angstrom": [[9.171, 6.216, 17.928], [8.129, 8.428, 9.543], [9.732, 2.007, 11.845], [5.884, 2.443, 5.365], [0.232, 0.854, 11.193], [0.564, 1.267, 5.28], [7.073, 2.164, 11.747], [8.22, 1.629, 8.165], [8.55, 5.935, 9.277], [5.407, 6.794, 11.651], [4.979, 0.571, 7.131], [3.121, 4.092, 7.548], [4.695, 0.901, 12.158], [0.282, 8.444, 9.566], [2.501, 0.788, 18.016], [8.508, 2.124, 5.126], [9.192, 7.169, 11.454], [9.2, 8.319, 5.742], [1.663, 7.956, 8.935], [8.0, 7.351, 5.136], [5.677, 0.855, 9.764], [5.835, 0.018, 8.384], [9.467, 8.526, 10.507], [1.862, 1.843, 8.642], [3.276, 1.653, 5.496], [4.451, 7.989, 8.843], [8.48, 2.224, 9.616], [3.524, 4.709, 8.995], [1.956, 6.627, 9.97], [2.386, 5.859, 11.402], [8.779, 4.345, 11.333], [3.939, 6.102, 11.892], [7.012, 6.582, 7.413], [8.299, 5.87, 10.892], [3.934, 6.487, 6.035], [3.061, 8.762, 9.204], [9.583, 1.3, 7.362], [5.411, 6.386, 5.341], [4.66, 1.943, 6.315], [0.157, 7.94, 5.093], [6.974, 6.236, 5.812], [1.511, 0.84, 12.166], [3.091, 2.125, 9.642], [8.475, 2.742, 11.127], [1.915, 0.639, 7.551], [9.534, 1.0, 5.758], [1.792, 3.168, 7.68], [2.84, 7.321, 5.176], [8.152, 7.243, 8.374], [7.395, 0.229, 7.977], [2.162, 9.77, 5.29], [4.149, 7.168, 7.477], [7.429, 4.682, 5.494], [3.195, 5.057, 6.26], [1.643, 8.293, 5.673], [4.983, 3.245, 10.826], [5.127, 7.378, 10.153], [9.048, 9.944, 5.491], [7.467, 2.858, 7.407], [6.752, 5.88, 11.36], [5.707, 6.406, 18.053], [5.58, 1.743, 11.127], [4.41, 3.12, 7.404], [1.981, 0.748, 5.905], [3.551, 3.589, 10.189], [0.678, 1.371, 9.695], [5.616, 8.971, 8.383], [2.411, 4.192, 11.181], [7.337, 3.072, 5.799], [9.196, 7.953, 7.345], [1.437, 8.235, 7.27], [3.532, 3.453, 15.147], [8.346, 0.414, 15.049], [8.898, 0.876, 18.03], [2.185, 0.645, 23.479], [0.432, 7.044, 23.903], [7.499, 3.002, 16.554], [2.188, 9.892, 21.895], [0.435, 6.065, 19.903], [5.686, 9.899, 21.891], [9.184, 0.647, 23.477], [5.685, 7.372, 22.092], [9.121, 10.198, 19.854], [5.685, 0.649, 23.476], [9.455, 3.549, 18.071], [0.399, 8.761, 20.259], [5.685, 2.122, 22.086], [7.329, 2.29, 18.5], [7.436, 8.486, 22.375], [7.436, 4.604, 23.848], [5.685, 5.899, 23.48], [0.437, 3.232, 22.377], [3.936, 4.603, 23.852], [3.801, 6.044, 19.738], [2.097, 9.921, 16.5], [0.473, 2.047, 18.168], [3.919, 8.786, 20.201], [7.673, 8.415, 16.401], [1.956, 6.287, 17.79], [3.551, 5.066, 15.3], [0.435, 4.602, 23.848], [9.186, 7.367, 22.082], [2.093, 8.816, 18.399], [7.438, 7.046, 23.902], [0.443, 0.794, 19.731], [7.436, 3.236, 22.374], [2.185, 7.365, 22.089], [0.461, 0.784, 16.54], [3.934, 8.484, 22.379], [7.396, 7.584, 18.441], [7.436, 9.854, 23.85], [0.434, 9.851, 23.846], [7.598, 3.501, 20.158], [2.185, 2.115, 22.087], [2.066, 2.924, 14.448], [5.703, 1.104, 18.213], [3.933, 7.045, 23.907], [5.63, 5.047, 19.746], [9.186, 2.118, 22.087], [7.429, 0.823, 20.079], [3.847, 3.559, 20.209], [2.098, 4.785, 19.725], [3.935, 3.235, 22.377], [0.395, 7.545, 18.518], [5.684, 8.864, 18.326], [2.263, 10.194, 19.859], [2.185, 5.895, 23.48], [5.685, 4.65, 21.893], [3.935, 1.795, 23.903], [3.937, 9.853, 23.852], [3.995, 2.324, 18.463], [7.434, 1.796, 23.9], [9.183, 9.895, 21.892], [3.869, 2.695, 16.511], [5.675, 10.235, 19.797], [9.186, 4.644, 21.891], [0.435, 1.793, 23.906], [8.946, 3.461, 14.46], [9.235, 4.847, 19.731], [5.796, 7.657, 12.954], [9.185, 5.898, 23.474], [7.468, 6.042, 19.865], [0.436, 8.481, 22.374], [2.188, 4.644, 21.896], [9.765, 9.986, 11.202], [1.397, 6.028, 12.663], [8.82, 4.661, 16.196], [7.456, 8.76, 20.197], [2.044, 6.532, 15.56], [4.462, 2.758, 14.01], [2.035, 3.355, 18.298], [2.898, 10.481, 14.782], [0.42, 4.087, 13.478], [7.264, 2.153, 14.619], [3.11, 1.269, 13.356], [7.443, 5.784, 15.396], [0.386, 3.53, 20.261], [3.508, 8.198, 16.423], [6.138, 7.389, 15.153], [3.992, 7.621, 18.372], [0.201, 5.112, 15.384], [9.222, 9.941, 16.472], [0.455, 8.652, 16.367], [3.943, 0.851, 20.06], [5.673, 3.612, 18.431], [9.211, 8.822, 18.36]]}, "structure_after_r2SCAN": {"cell_angstrom": [10.5, 10.5, 29.0], "elements": "O O O O Si O O Si O Si O Si O O O O O Si Si O O Si Si Si O Si O O O Si O O O Si Si O O O Si O Si O O Si O Si O O Si O O O O O Si O O O O O O Si O Si Si O O O Si O O Si O O Hf O O O O O Hf O Hf Hf O O O Hf Hf O Hf Hf O O Hf Hf O O O O O O O O O Hf O O Hf Hf O O O O O O O Hf O O O Hf Hf Hf O Hf Hf O O O Hf O O O Hf O O O Hf O Hf O Hf O O O Zr O Bi O O O Bi Bi Zr O O O Bi Zr O Zr O O O O", "tags": "1110101011001110101010100111111101010000011100000000000110011100111100011122121222121121222221111111221212212122121121211121112222122112211121221111111111111111111111", "positions_angstrom": [[8.798, 6.498, 17.653], [8.109, 8.43, 9.531], [9.717, 2.035, 11.812], [5.884, 2.443, 5.365], [0.18, 0.865, 11.138], [0.564, 1.267, 5.28], [7.055, 2.185, 11.703], [8.22, 1.629, 8.165], [8.551, 5.943, 9.276], [5.376, 6.821, 11.588], [4.979, 0.571, 7.131], [3.121, 4.092, 7.548], [4.686, 0.995, 12.174], [0.278, 8.455, 9.577], [2.111, 1.092, 17.724], [8.508, 2.124, 5.126], [9.163, 7.185, 11.448], [9.2, 8.319, 5.742], [1.655, 7.968, 8.926], [8.0, 7.351, 5.136], [5.657, 0.863, 9.756], [5.835, 0.018, 8.384], [9.446, 8.537, 10.494], [1.862, 1.843, 8.642], [3.276, 1.653, 5.496], [4.432, 8.001, 8.821], [8.482, 2.23, 9.603], [3.522, 4.723, 8.98], [1.949, 6.617, 9.897], [2.363, 5.896, 11.357], [8.738, 4.361, 11.289], [3.911, 6.136, 11.854], [7.012, 6.582, 7.413], [8.262, 5.895, 10.883], [3.934, 6.487, 6.035], [3.051, 8.779, 9.206], [9.583, 1.3, 7.362], [5.411, 6.386, 5.341], [4.66, 1.943, 6.315], [0.157, 7.94, 5.093], [6.974, 6.236, 5.812], [1.469, 0.807, 12.078], [3.068, 2.143, 9.666], [8.456, 2.76, 11.102], [1.915, 0.639, 7.551], [9.534, 1.0, 5.758], [1.792, 3.168, 7.68], [2.84, 7.321, 5.176], [8.152, 7.243, 8.374], [7.395, 0.229, 7.977], [2.162, 9.77, 5.29], [4.149, 7.168, 7.477], [7.429, 4.682, 5.494], [3.195, 5.057, 6.26], [1.643, 8.293, 5.673], [4.984, 3.282, 10.775], [5.123, 7.306, 10.066], [9.048, 9.944, 5.491], [7.467, 2.858, 7.407], [6.725, 5.893, 11.368], [5.331, 6.703, 17.748], [5.559, 1.776, 11.092], [4.41, 3.12, 7.404], [1.981, 0.748, 5.905], [3.535, 3.622, 10.181], [0.64, 1.39, 9.652], [5.609, 8.978, 8.388], [2.39, 4.224, 11.162], [7.337, 3.072, 5.799], [9.196, 7.953, 7.345], [1.437, 8.235, 7.27], [3.249, 3.732, 14.903], [7.929, 0.658, 14.783], [8.519, 1.166, 17.724], [1.791, 1.02, 23.185], [0.038, 7.419, 23.609], [7.139, 3.322, 16.31], [1.794, 10.267, 21.601], [0.045, 6.408, 19.642], [5.292, 10.274, 21.597], [8.79, 1.022, 23.183], [5.291, 7.748, 21.798], [8.74, 10.521, 19.552], [5.291, 1.024, 23.182], [9.118, 3.839, 17.802], [0.006, 9.11, 19.96], [5.291, 2.498, 21.792], [6.944, 2.596, 18.23], [7.042, 8.861, 22.081], [7.042, 4.979, 23.554], [5.291, 6.274, 23.186], [0.043, 3.607, 22.083], [3.542, 4.978, 23.558], [3.42, 6.375, 19.446], [1.726, 10.185, 16.256], [0.106, 2.325, 17.837], [3.531, 9.126, 19.91], [7.3, 8.63, 16.12], [1.552, 6.56, 17.532], [3.206, 5.338, 15.078], [0.041, 4.977, 23.554], [8.792, 7.742, 21.788], [1.71, 9.121, 18.127], [7.044, 7.421, 23.608], [0.06, 1.128, 19.424], [7.042, 3.611, 22.08], [1.791, 7.74, 21.795], [0.084, 1.028, 16.227], [3.54, 8.859, 22.085], [7.011, 7.893, 18.168], [7.042, 10.229, 23.556], [0.04, 10.226, 23.552], [7.219, 3.844, 19.865], [1.791, 2.49, 21.794], [1.817, 3.086, 14.25], [5.327, 1.405, 17.934], [3.539, 7.42, 23.613], [5.252, 5.37, 19.454], [8.792, 2.493, 21.794], [7.052, 1.155, 19.797], [3.451, 3.908, 19.917], [1.705, 5.114, 19.415], [3.541, 3.61, 22.083], [0.006, 7.847, 18.238], [5.299, 9.166, 18.038], [1.875, 10.522, 19.573], [1.791, 6.27, 23.187], [5.291, 5.026, 21.599], [3.54, 2.17, 23.609], [3.542, 10.228, 23.558], [3.615, 2.637, 18.201], [7.04, 2.171, 23.607], [8.789, 10.27, 21.598], [3.589, 2.958, 16.247], [5.295, 10.555, 19.504], [8.792, 5.02, 21.597], [0.041, 2.168, 23.612], [8.696, 3.611, 14.268], [8.861, 5.166, 19.446], [5.74, 7.815, 12.788], [8.791, 6.273, 23.18], [7.084, 6.378, 19.584], [0.042, 8.856, 22.08], [1.793, 5.019, 21.602], [9.705, 10.01, 11.166], [1.334, 6.13, 12.563], [8.523, 4.913, 15.945], [7.066, 9.106, 19.904], [1.684, 6.796, 15.289], [4.212, 3.103, 13.754], [1.66, 3.646, 18.006], [2.76, 10.752, 14.68], [0.188, 4.22, 13.323], [6.898, 2.432, 14.392], [3.006, 1.453, 13.218], [7.181, 6.002, 15.058], [0.012, 3.886, 19.978], [3.097, 8.44, 16.163], [5.795, 7.537, 14.964], [3.615, 7.93, 18.102], [-0.066, 5.287, 15.185], [8.848, 10.197, 16.174], [0.082, 8.908, 16.083], [3.554, 1.181, 19.778], [5.292, 3.912, 18.171], [8.82, 9.119, 18.069]]}, "run_times": ["melt and quench of 2 cells with the learned potential PET-MAD, 64 runs (166 atoms): 2,964 to 5,564 s each on 4 vCPUs (AMD EPYC).", "r²SCAN relaxation, 128 runs (166 atoms): 110 to 725 s each on 16 vCPUs (AMD EPYC, Intel Xeon).", "HSE06 single point, 4 runs (166 atoms): 494 to 808 s each on 16 vCPUs (AMD EPYC, Intel Xeon)."]}